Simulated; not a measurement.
{"step": "SiH3CH3* → CH3* + SiH3*", "covered_by": "(EtCp)*, 3 in the cell, or 1.9 a nm²", "abbreviations": {"EtCp": "ethylcyclopentadienyl, C7H9"}, "face": "CoSi(100)", "about": "Part of a network of reactions for the thermal atomic layer deposition of CoSi on itself. The slab was cut from the crystal at rev-vdW-DF2's lattice (a = 4.419 Å), and is 7.5 Å thick, with its lowest 50% of atoms held and Co and Si outermost. In rev-vdW-DF2 it had the lowest surface energy, by only 1 to 3%, of 29 endings of 6 low-index faces that aren't polar, each in its smallest cell, at chemical potentials midway between those of the film's equilibria with its two neighbouring solids. In rev-vdW-DF2's tests of this slab with Cl, CO and an adatom, a finer k-mesh than the energies' moved an energy of adsorption by up to 0.008 eV (0.5%), a wider cell (where the site was the same) by 0.005 eV (0.3%), and more held layers by 0.01 eV (0.7%), where the percentages are of those energies' mean size. The clean slab has no moment in rev-vdW-DF2, but r²SCAN+rVV10 has a magnetic state that is 20 meV an atom lower, which isn't used.", "method": "Plane-wave PAW DFT in our DFT code. rev-vdW-DF2 made the structures and vibrations, from starts that learned potentials proposed, and r²SCAN+rVV10, optB88-vdW and RPBE are single points on those structures. optB88-vdW is close kin to rev-vdW-DF2, so their agreement shows little. RPBE has no dispersion, so it binds large fragments too weakly, to the slab and to each other. A star marks what is adsorbed. Energies are electronic, with no zero-point energy unless they say so. PET-MAD ran with D3 dispersion. The slab is Co64Si64, with its lowest 64 atoms held, in a cell of 1.56 nm² by 25 Å, with a dipole correction. Its k-mesh is 2×2 shifted for structures and 2×2 shifted for energies, which are extrapolated from a Gaussian smearing of 0.2 eV. Each energy had a search for lower electronic states. rev-vdW-DF2's also tested for a magnet, and the other methods have spin only where it found one. In a bond or a structure the slab's atoms are marked (s) and the layer's (l), and z is from the slab's highest atom under the layer alone. Atoms count as bonded within 1.22 times the sum of their covalent radii plus 0.1 Å, and hollows of different stacking aren't told apart. Wavenumbers are with the slab held still, so by the reduced mass the stretch of a bond to one of its atoms is too low, by up to about half where that atom is much the lighter. The layer is held still too, so the stretch of a heavy atom's bond to one of its light atoms can be several times too low. The layer's copies are spectators, and whatever the equation names is added to them. Every structure has that same count, which stay whole on the slab but are arranged anew, and its energy is taken against the layer alone, as its own search arranged it, which needn't be the lowest way. What is added can squeeze the spectators into the rest of a small cell, which can cost more than on a wide face at this coverage. Only a metal atom that is added, bare or in a complex, may bond to spectators, and not if one of its ligands is their like. Any other bond to one counts as another species, and so as another step. Whether such a layer would form, or last at a process's temperature, isn't tested here. Each reactant and product is at its lowest found, in a cell of its own with the whole layer. But SiH3CH3* was sought by landing the free molecule, so a lower form may lie behind a barrier. A path may pass through such a form, and the values still count from the given one.", "the_layer_alone_in_rev-vdW-DF2": {"copies_by_their_bonds": {"C to 1 Co (×2); C to 1 Si": 3}}, "search": "The learned potential PET-MAD began 18 scans and 40 guesses with the bonds half made, tried tops in 64 further arrangements of the spectators, and refined the lowest. DFT tried 3 of its lowest paths, and a lower one may exist. Moves between sites, of the spectators too, are taken to be faster than the step.", "known_errors": ["Against 15 barriers of small molecules on Ru, Rh, Ir and NiAl, derived from measurements (three are those of functionals that match molecular beams, one of them RPBE), the mean absolute error was 0.41 eV (46% of the mean size) in rev-vdW-DF2, 0.50 (55%) in r²SCAN+rVV10, 0.35 (39%) in optB88-vdW and 0.16 (18%) in RPBE. On average rev-vdW-DF2 put the 7 from the gas 0.56 eV (77%) too low, the 5 splittings on the surface 0.29 eV (31%) too low and the 3 recombinations 0.28 eV (22%) too high. In rev-vdW-DF2, 29 differences between them of over 0.2 eV (0.87 on average) were 58% off, and 86% had the right sign. So rev-vdW-DF2 missed our pass mark (0.2 eV and 25%, with differences under 50% off and 85% right in sign). RPBE met it. Trends between faces are barely tested. No measured case had a halogen, a precursor or a large ligand, or was on Mo or a silicide.", "That check is of clean faces. Among spectators only two values were checked, water's binding among O on Ru and CO's barrier to burning among O on Rh (with 0.44 of a layer, against the measured 0.5), and the mean absolute error was 0.18 eV (20% of the mean size) in rev-vdW-DF2, 0.33 (37%) in r²SCAN+rVV10, 0.18 (21%) in optB88-vdW and 0.27 (30%) in RPBE. These are too few for a pass.", "A lower arrangement may exist. A fragment that is no step's reactant has seldom had such a start.", "Of 161 random states and tops on covered faces, a search twice as long from another seed found one lower by over 0.1 eV for 29 (18%), by 1.12 eV at most, and only a higher one for 25. It found one for 1 of the 2 that had none.", "In 14 random cases with no spin in the narrower cells, VASP's r²SCAN+rVV10 gave the saddles' heights over their two ends within 0.008 eV of this program's on average (1.0% of their mean size), and 0.04 eV at worst."], "outcome": "The top is a saddle that was converged on DFT's forces, with a negative curvature along its mode. DFT relaxations from its two sides gave the structures before and after it. Those could stop at 0.05 eV/Å, so either may be a shelf and no true minimum. The C–Si distance is already 2.57 Å in the minimum before this saddle, which is past what counts as a bond. DFT also followed that first stretch, and its top lies 0.08 eV lower in rev-vdW-DF2.", "top_above_the_reactants_eV": {"covered": {"rev-vdW-DF2": 0.94, "r²SCAN+rVV10": 1.0, "optB88-vdW": 1.0, "RPBE": 0.99, "range": "0.06 eV, 6% of their mean size (0.06 eV without RPBE)"}, "clean": {"rev-vdW-DF2": 0.88, "r²SCAN+rVV10": 1.0, "optB88-vdW": 0.85, "RPBE": 1.07}}, "top_above_the_free_molecule_eV": {"covered": {"rev-vdW-DF2": -0.22, "r²SCAN+rVV10": -0.34, "optB88-vdW": -0.15, "RPBE": 0.73, "range": "1.07 eV, 297% of their mean size (0.19 eV without RPBE)", "signs": "differ, but only by RPBE's"}, "clean": {"rev-vdW-DF2": -0.34, "r²SCAN+rVV10": -0.47, "optB88-vdW": -0.26, "RPBE": 0.55}}, "top_above_the_products_eV": {"covered": {"rev-vdW-DF2": 1.11, "r²SCAN+rVV10": 1.26, "optB88-vdW": 1.05, "RPBE": 1.03, "range": "0.23 eV, 21% of their mean size (0.21 eV without RPBE)"}, "clean": {"rev-vdW-DF2": 0.95, "r²SCAN+rVV10": 1.16, "optB88-vdW": 0.83, "RPBE": 0.94}}, "reaction_energy_eV": {"covered": {"rev-vdW-DF2": -0.17, "r²SCAN+rVV10": -0.25, "optB88-vdW": -0.06, "RPBE": -0.04, "range": "0.21 eV, 162% of their mean size (0.19 eV without RPBE)", "signs": "agree"}, "clean": {"rev-vdW-DF2": -0.07, "r²SCAN+rVV10": -0.16, "optB88-vdW": 0.02, "RPBE": 0.13}}, "rise_of_the_top_from_the_clean_face_eV": {"rev-vdW-DF2": 0.11, "r²SCAN+rVV10": 0.13, "optB88-vdW": 0.11, "RPBE": 0.19, "range": "0.08 eV, 59% of their mean size (0.02 eV without RPBE)", "signs": "agree"}, "entrance": "PET-MAD pressed the molecule through the layer onto the slab and lifted it off in several ways, and DFT relaxed only the highest point of the lowest one or two, with the height of its centre held and springs that keep its bonds from stretching far, which can raise it. A point whose layer then moved by over 0.8 Å is passed over, so the easiest way in may be lower. It lay 6.1 Å from the slab, and at -0.12 eV against the free molecule in rev-vdW-DF2. So no clear barrier over the gas was seen, but the potential may hide one further in. The layer moved by up to 0.3 Å in that relaxation, so a point further in may lie higher.", "rates": {"about": "By transition-state theory, at kT/h over the highest in free energy of the top and the two sides, with no tunnelling, diffusion or count of equivalent paths. Where two fragments meet, a constant is per site, and is to be multiplied by both coverages. The adsorbate's atoms vibrate harmonically on a rigid slab, with imaginary modes and those under 50 cm⁻¹ raised to that, which understates the entropy of what is loosely bound. They leave out the layer's own vibrations and the entropy of its arrangements.", "°C": [200, 300, 400], "forward": {"rev-vdW-DF2_zero_point_change_to_the_top_eV": -0.04, "rev-vdW-DF2_prefactor_over_the_top_at_300_°C_per_s": "6.3e+11", "log10_rate_constant_per_s": {"rev-vdW-DF2": [2.2, 3.9, 5.1], "r²SCAN+rVV10": [1.5, 3.3, 4.6], "optB88-vdW": [1.6, 3.4, 4.6], "RPBE": [1.7, 3.5, 4.7], "range": [0.7, 0.6, 0.5], "range_without_RPBE": [0.7, 0.6, 0.5]}}, "backward": {"rev-vdW-DF2_zero_point_change_to_the_top_eV": -0.02, "rev-vdW-DF2_prefactor_over_the_top_at_300_°C_per_s": "6.8e+12", "log10_rate_constant_per_s": {"rev-vdW-DF2": [1.2, 3.2, 4.7], "r²SCAN+rVV10": [-0.4, 1.9, 3.6], "optB88-vdW": [1.8, 3.7, 5.1], "RPBE": [2.0, 3.9, 5.3], "range": [2.4, 2.0, 1.7], "range_without_RPBE": [2.2, 1.8, 1.5]}}, "from_the_gas": {"about": "Of an ideal gas that is trapped at every collision, and then either leaves or takes this step, on 15 sites a nm². It assumes a free way to where the path begins, which may be a ready hole in the layer, so the real chance may be orders of magnitude lower.", "collisions_per_site_and_s_at_10_Pa": [12000.0, 11000.0, 10000.0], "log10_chance_per_collision_if_the_way_in_is_free": {"rev-vdW-DF2": [-2.1, -2.5, -2.7], "r²SCAN+rVV10": [-0.9, -1.5, -1.8], "optB88-vdW": [-2.9, -3.1, -3.3], "RPBE": [-12.3, -10.9, -9.9], "range": [11.4, 9.4, 8.1], "range_without_RPBE": [2.0, 1.6, 1.5]}}}, "in_rev-vdW-DF2": {"apart": {"SiH3CH3*": "Si to 1 Co and 1 Si; H to 1 Co", "CH3*": "C to 1 Co and 1 Si; H to 1 Co", "SiH3*": "Si to 2 Co and 2 Si; H to 1 Co"}, "along_the_path": {"before": {"eV_against_the_top_on_the_structures_mesh": -0.11, "parting_C1–Si5_Å": 2.57, "bonded": "C to 1 Co and 1 Si; H to 1 Co (×2); Si to 1 Co and 1 Si"}, "top": {"eV_against_the_top_on_the_structures_mesh": 0.0, "parting_C1–Si5_Å": 2.93, "bonded": "C to 1 Co and 1 Si; H to 1 Co (×2); Si to 1 Co and 1 Si"}, "after": {"eV_against_the_top_on_the_structures_mesh": -0.52, "parting_C1–Si5_Å": 3.49, "bonded": "C to 1 Co; Si to 1 Co and 1 Si; H to 1 Co"}}, "at_the_top": {"bonds_to_the_slab_Å": {"C1–Co(s)": [1.99], "C1–Si(s)": [2.37], "H2–Co(s)": [1.83], "Si5–Co(s)": [2.25], "Si5–Si(s)": [2.4], "H8–Co(s)": [1.59]}, "own_bonds_Å": {"C1–H2": 1.15, "C1–H3": 1.1, "C1–H4": 1.09, "Si5–H6": 1.49, "Si5–H7": 1.5, "Si5–H8": 1.67}, "bader_charge_e": -0.34, "bader_charges_e": {"C1": -0.36, "H2": 0.01, "H3": 0.02, "H4": 0.03, "Si5": 1.75, "H6": -0.65, "H7": -0.66, "H8": -0.49}, "work_function_eV": {"the_layer_alone": 4.06, "with_it": 4.05}, "wavenumbers_cm-1": "238i 125 165 202 301 340 378 439 493 545 600 675 713 941 1144 1186 1266 1394 1595 2110 2150 2486 3000 3082", "to_the_nearest_spectators_Å": ["H3–H(l) 2.01", "H6–H(l) 2.22", "H8–H(l) 3.19"], "structure_Å": "C1 0.00 0.00 1.76; H2 0.96 -0.63 1.67; H3 -0.70 -0.59 2.37; H4 0.27 0.94 2.25; Si5 -2.14 1.99 1.95; H6 -3.15 1.48 2.92; H7 -1.00 2.48 2.78; H8 -2.69 3.48 1.42; Si(s) -1.50 0.66 0.05; Co(s) 0.60 -0.34 -0.10; Co(s) -2.58 2.90 -0.06; H(l) -0.98 -2.53 2.83; H(l) -4.50 -0.18 2.35; H(l) -4.38 6.05 2.26"}}, "notes": ["Some of the clean face's values are from a cell of another width.", "On the clean face, the C–Si distance is already 2.66 Å in the minimum before the saddle, which is past what counts as a bond."], "doubts": ["Some of these results are doubtful; see the notes after them."], "notes_on_the_results": {"doubts": ["On PET-MAD 10 of 56 starts of SiH3CH3* broke up, so it may split where it reaches the slab, as most of those starts put it in a ready hole in the layer. Its state is only the lowest that stayed whole.", "On PET-MAD 10 of 40 starts of SiH3CH3* on the clean face broke up, so it may split as it lands. Its state is only the lowest that stayed whole."]}, "run_times": ["a search for a fragment's layers with the learned potential PET-MAD (288 atoms): 15,707 s on 16 vCPUs (AMD EPYC).", "anneals by molecular dynamics, and relaxations with a learned potential, and not DFT (176 atoms): 137 s on one shared H100.", "relaxations with a learned potential, and not DFT (176 atoms): 2 s on one shared H100.", "rev-vdW-DF2 relaxation of a slab in our DFT code, 4 runs (176 atoms): 297 to 622 s each on 16 vCPUs (AMD EPYC).", "rev-vdW-DF2 single point on a slab in our DFT code, with a search for lower electronic states, 4 runs (176 to 184 atoms): 99 to 3,667 s each on 16 vCPUs (AMD EPYC, Intel Xeon).", "a search for a fragment's poses with the learned potential PET-MAD (136 atoms): 539 s on 16 vCPUs (Intel Xeon).", "a search for a step's saddles with the learned potential PET-MAD, 2 runs (136 to 184 atoms): 3,125 to 4,302 s each on 16 vCPUs (AMD EPYC, Intel Xeon).", "a search for a fragment's poses among spectators with the learned potential PET-MAD (184 atoms): 1,992 s on 16 vCPUs (Intel Xeon).", "rev-vdW-DF2 search for a saddle and its ends in our DFT code, with the learned potential PET-MAD choosing the steps, 2 runs (184 atoms): 2,319 to 9,120 s each on 16 vCPUs (Intel Xeon).", "r²SCAN+rVV10 single point on a slab in our DFT code, with a search for lower electronic states, 2 runs (176 to 184 atoms): 273 to 468 s each on 16 vCPUs (AMD EPYC, Intel Xeon).", "optB88-vdW single point on a slab in our DFT code, with a search for lower electronic states, 2 runs (176 to 184 atoms): 111 to 129 s each on 16 vCPUs (Intel Xeon).", "RPBE single point on a slab in our DFT code, with a search for lower electronic states, 2 runs (176 to 184 atoms): 51 to 62 s each on 16 vCPUs (AMD EPYC, Intel Xeon).", "rev-vdW-DF2 force constants of an adsorbate by finite differences in our DFT code, 2 runs (184 atoms): 776 to 984 s each on 16 vCPUs (Intel Xeon)."]}